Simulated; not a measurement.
{"formula": "LaW2Ge2C", "space_group": "P4/mmm", "property": "relaxed structure and formation energy", "method": {"name": "r²SCAN", "program": "dft", "known_error": "On alloys and other crystals with few anions or none in our tests, it missed measured formation enthalpies by 0.05 eV per atom and volumes by 1.5% on average. Its competing phases and elements may have used any of our builds. Put on one zero, their energies agreed within 0.13 meV per atom in nine of ten, but about one magnetic run in fifty ended in another state."}, "notes": ["A learned potential took the relaxation's first steps, and DFT finished it. No distortion of lower symmetry was looked for, except any that an order of spins or orbitals brings, so the crystal may be unstable against one.", "The values with spin–orbit coupling rest on a further run, with no atom moved. All the others leave it out.", "The hull is built from a list of measured and predicted phases of these elements, in the same method. Most of those were relaxed by a learned potential and then loosely by DFT, which in a few left the potential's cell as it was.", "In our tests the cohesive energies of 22 transition metals missed by 0.4 eV per atom on average, and a compound carries its elements' errors in proportion.", "The states at the Fermi level are averaged over about 0.1 eV.", "Our list of phases has no other structure of this formula, so none was compared."], "structure": {"cell": {"a": 4.249, "c": 5.646}, "sites": [["La", "1a", 0, 0, 0], ["W", "2e", 0, 0.5, 0.5], ["Ge", "2h", 0.5, 0.5, 0.2216], ["C", "1b", 0, 0, 0.5]], "relaxed_in": "r²SCAN", "before_relaxation": {"source": "a calculated one from the Alexandria database", "space_group": "P4/mmm", "cell": {"a": 4.269, "c": 5.665}, "sites": [["La", "1a", 0, 0, 0], ["W", "2e", 0, 0.5, 0.5], ["Ge", "2h", 0.5, 0.5, 0.2209], ["C", "1b", 0, 0, 0.5]]}}, "values": {"formation_energy_eV_per_atom": -0.336, "energy_above_hull_meV_per_atom": 105, "cohesive_energy_eV_per_atom": 6.21, "band_gap_eV": 0.0, "states_at_fermi_level_per_eV_per_atom": 0.37, "unenhanced_sommerfeld_coefficient_mJ_per_K2_per_mol_of_atoms": 0.87, "density_g_per_cm3": 10.82, "volume_Å3_per_atom": 16.99, "magnetic_order": "none", "formation_energy_with_spin_orbit_eV_per_atom": -0.327, "band_gap_with_spin_orbit_eV": 0.0, "states_at_fermi_level_with_spin_orbit_per_eV_per_atom": 0.37, "dimensions_of_bonding": 3, "is_polar": false, "nearest_neighbours_Å": {"W–C": 2.12, "Ge–Ge": 2.5, "La–C": 2.82}, "neighbours": {"La": "2 C at 2.82 Å (180° apart), 8 Ge at 3.25 Å and 8 W at 3.53 Å", "W": "2 C at 2.12 Å (180° apart), 4 Ge at 2.64 Å, 4 W at 3.00 Å and 4 La at 3.53 Å", "Ge": "1 Ge at 2.50 Å, 4 W at 2.64 Å and 4 La at 3.25 Å [1 more Ge at 3.14 Å]", "C": "4 W at 2.12 Å and 2 La at 2.82 Å [CW₄La₂ octahedron]"}, "lowest_mixture_of_other_formulas": [{"formula": "La6Ge11", "space_group": "P2_1/c", "share_of_atoms": 0.472, "formation_energy_eV_per_atom": -0.808, "structure_is_from": "the Materials Project"}, {"formula": "WC", "space_group": "P-6m2", "share_of_atoms": 0.333, "formation_energy_eV_per_atom": -0.177, "structure_is_from": "the Materials Project"}, {"formula": "W", "share_of_atoms": 0.167}, {"formula": "Ge", "share_of_atoms": 0.028}], "energy_above_that_mixture_meV_per_atom": 105}, "notes_on_the_results": {"notes": ["The formation energy is relative to double hcp La, bcc W, diamond Ge and graphite.", "No lower state came from starting with parallel or opposed spins."]}, "run_times": {"relaxation_and_ground_state": ["The learned potential PET-MAD, first guess at the structure, which DFT may not use (6 atoms): 16 s on 4 vCPUs (AMD EPYC).", "r²SCAN single point, 11 runs: from 6 s (6 atoms, 96 k-points, spin-polarised) to 17 s (12 atoms, 144 k-points, spin-polarised, light settings) on 4 vCPUs, summing to 2.1 min.", "r²SCAN relaxation (6 atoms, 392 k-points, 6 steps): 17 s on 4 vCPUs (AMD EPYC).", "r²SCAN relaxation (6 atoms, 864 k-points, 4 steps): 9 s on 16 vCPUs (Intel Xeon).", "r²SCAN single point with band energies (6 atoms, 567 k-points, bands at 207 k-points): 11 s on 4 vCPUs (AMD EPYC).", "r²SCAN single point with density of states (6 atoms, 245 k-points, 1,960-point k-mesh for the density of states): 15 s on 4 vCPUs (Intel Xeon).", "r²SCAN+SOC single point with density of states (6 atoms, 245 k-points, 1,960-point k-mesh for the density of states): 14 s on 16 vCPUs (Intel Xeon).", "Together these used 18 vCPU-minutes."]}}